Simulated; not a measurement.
{"formula": "K2Cu(SeO4)2·6H2O", "space_group": "P2_1/c", "property": "relaxed structure and formation energy", "method": {"name": "r²SCAN", "program": "dft", "known_error": "On oxides and halides in our tests, it missed measured formation enthalpies by 0.07 eV per atom and volumes by 1% on average. Its competing phases and elements may have used any of our builds. Put on one zero, their energies agreed within 0.13 meV per atom in nine of ten, but about one magnetic run in fifty ended in another state."}, "notes": ["The hull is built from a list of measured and predicted phases of these elements, in the same method. Most of those were relaxed by a learned potential and then loosely by DFT, which in a few left the potential's cell as it was.", "In our tests the cohesive energies of 22 transition metals missed by 0.4 eV per atom on average, and a compound carries its elements' errors in proportion.", "The formation energy leaves out zero-point energy, which matters with so much hydrogen.", "A label such as H1 counts that element's sites, in the structure's order.", "Our list of phases has no other structure of this formula, so none was compared.", "r²SCAN can choose the wrong magnetic order, or give one to a crystal that really has none."], "caution": "Some of these results are doubtful; see the notes after them.", "structure": {"cell": {"a": 6.344, "b": 12.225, "c": 9.08, "beta": 102.75}, "sites": [["K", "4e", 0.3478, 0.1634, 0.6478], ["Cu", "2a", 0, 0, 0], ["H", "4e", 0.0078, 0.1859, 0.8714], ["H", "4e", 0.0765, 0.5979, 0.7562], ["H", "4e", 0.1181, 0.1293, 0.268], ["H", "4e", 0.3279, 0.0887, 0.2231], ["H", "4e", 0.3077, 0.5546, 0.3858], ["H", "4e", 0.3156, 0.6355, 0.5222], ["Se", "4e", 0.2638, 0.6373, 0.0739], ["O", "4e", 0.0194, 0.6781, 0.0855], ["O", "4e", 0.0325, 0.1107, 0.8391], ["O", "4e", 0.1875, 0.1221, 0.1827], ["O", "4e", 0.2555, 0.5718, 0.9148], ["O", "4e", 0.2779, 0.5596, 0.4879], ["O", "4e", 0.368, 0.5555, 0.2156], ["O", "4e", 0.4233, 0.7449, 0.0815]], "relaxed_in": "r²SCAN", "before_relaxation": {"source": "a measured one from the Crystallography Open Database", "space_group": "P2_1/c", "cell": {"a": 6.333, "b": 12.256, "c": 9.162, "beta": 103}, "sites": [["K", "4e", 0.3445, 0.1622, 0.6444], ["Cu", "2a", 0, 0, 0], ["H", "4e", 0.021, 0.167, 0.86], ["H", "4e", 0.059, 0.606, 0.735], ["H", "4e", 0.129, 0.1317, 0.237], ["H", "4e", 0.287, 0.093, 0.21], ["H", "4e", 0.305, 0.55, 0.413], ["H", "4e", 0.334, 0.627, 0.517], ["Se", "4e", 0.2646, 0.637, 0.0769], ["O", "4e", 0.0227, 0.6783, 0.0899], ["O", "4e", 0.0321, 0.1098, 0.8388], ["O", "4e", 0.1837, 0.1197, 0.1786], ["O", "4e", 0.2527, 0.573, 0.9196], ["O", "4e", 0.2776, 0.5612, 0.4875], ["O", "4e", 0.37, 0.5554, 0.2162], ["O", "4e", 0.4258, 0.7427, 0.0846]]}}, "values": {"formation_energy_eV_per_atom": -1.106, "energy_above_hull_meV_per_atom": 0, "cohesive_energy_eV_per_atom": 3.64, "band_gap_eV": 1.48, "gap_is_direct": false, "least_direct_gap_eV": 1.49, "density_g_per_cm3": 2.59, "volume_Å3_per_atom": 11.08, "magnetic_order": "ferromagnetic", "kind_of_order_is_decided_in_this_method": false, "net_moment_μB_per_formula_unit": 1.0, "dimensions_of_bonding": 3, "is_polar": false, "nearest_neighbours_Å": {"H–O": 0.98, "Se–O": 1.64, "Cu–O": 1.93, "K–O": 2.74}, "neighbours": {"K": "7 O at 2.74 to 2.99 Å [1 more O at 3.54 Å]", "Cu": "6 O (2 at 1.93, 2 at 2.03 and 2 at 2.35 Å) [CuO₆ octahedron, uneven bonds]", "H1, H2, H5 and H6": "1 O at 0.99 Å, facing 1 O at 1.65 to 1.73 Å (O–H···O 170 to 178°)", "H3 and H4": "1 O at 0.98 Å, facing 1 O at 1.84 to 1.93 Å (O–H···O 166°)", "Se": "4 O (1 at 1.64 and 3 at 1.65 Å) [SeO₄ tetrahedron]", "O1, O4 and O6": "1 Se at 1.64 to 1.65 Å and 1 K at 2.74 to 2.92 Å", "O2": "2 H at 0.99 Å (106° apart), 1 Cu at 2.03 Å and 1 K at 2.99 Å", "O3": "2 H at 0.98 Å (106° apart), 1 Cu at 2.35 Å and 1 K at 2.85 Å", "O5": "2 H at 0.99 Å (106° apart) and 1 Cu at 1.93 Å", "O7": "1 Se at 1.65 Å and 2 K at 2.80 and 2.96 Å"}, "lowest_mixture_of_other_formulas": [{"formula": "H2O", "space_group": "Cmc2_1", "share_of_atoms": 0.484, "formation_energy_eV_per_atom": -1.045, "structure_is_from": "the Materials Project"}, {"formula": "KCu2H3Se2O10", "space_group": "C2/m", "share_of_atoms": 0.29, "formation_energy_eV_per_atom": -0.985, "structure_is_from": "our own calculations"}, {"formula": "K3HSe2O8", "space_group": "C2/c", "share_of_atoms": 0.226, "formation_energy_eV_per_atom": -1.374, "structure_is_from": "the Materials Project"}], "energy_above_that_mixture_meV_per_atom": -4}, "measured": ["Measured at an unlisted temperature: a = 6.333 Å, b = 12.256 Å, c = 9.162 Å and β = 103.00° (Simmons et al., Inorganic Chemistry 45, 1021, 2006; COD 4343906). The relaxed volume is 0.9% smaller. In the measured cell, the relaxed fractional coordinates put every atom but H within 0.06 Å of its measured place, and every H within 0.31 Å. A measured place of H is often rough, above all where it was found with X-rays, which hardly see H and put it too near the atom that it is bonded to.", "Measured: volume 11.05 Å³/atom (85 K, diffraction).", "Measured: volume 11.11 Å³/atom (170 K, diffraction)."], "notes_on_the_results": {"notes": ["DFT reaches this structure both by itself and after a learned potential has taken the relaxation's first steps. No distortion of lower symmetry was looked for, except any that an order of spins or orbitals brings, so the crystal may be unstable against one.", "The lowest orders that were compared lie within 1 meV per magnetic atom of each other, so in this method the crystal would order only below about 10 K, if at all, unless other pairs of spins couple more strongly.", "The formation energy is relative to bcc K, fcc Cu, H₂ molecules, trigonal Se and O₂ molecules.", "The relaxed crystal is itself among the listed phases, one from the Materials Project, and the Materials Project or the COD lists a sample in its space group.", "The magnetic order is undecided, since the lowest states are too close to rank with confidence.", "The band gap is indirect, from the zone-boundary point k = (0.5, 0, 0) to the zone-boundary point k = (0, 0, 0.5). Both edges of the gap belong to the minority spin. The least direct gap within one spin lies at Γ. Here k is in the reciprocal axes of the conventional cell.", "Without a U, the gap in r²SCAN of a compound with moments on an open d shell can be several times too narrow."]}, "run_times": {"relaxation_and_ground_state": ["The learned potential PET-MAD, first guess at the structure, which DFT may not use (62 atoms): 19 s on 4 vCPUs (AMD EPYC).", "r²SCAN single point, 16 runs: from 7 s (62 atoms, 12 k-points, light settings) to 2.1 min (124 atoms, 36 k-points, spin-polarised) on 16 vCPUs, summing to 8.2 min.", "r²SCAN relaxation, 2 runs (62 atoms, spin-polarised): 21 s (12 k-points, 8 steps) and 22 s (20 k-points, 7 steps) on 16 vCPUs (AMD EPYC).", "r²SCAN single point with band energies, 2 runs (62 atoms, 72 k-points, spin-polarised): 48 s (bands at 69 k-points) and 1.7 min (bands at 36 k-points) on 16 vCPUs.", "Together these used 3.1 vCPU-hours."]}}